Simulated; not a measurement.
{"formula": "LiScGa2Cl6", "space_group": "P2_1/c", "property": "spin–orbit splittings at the band edges", "method": {"name": "r²SCAN with spin–orbit coupling", "program": "dft", "known_error": "In our tests on 11 semiconductors with no atom heavier than tellurium, r²SCAN's split-off energies were typically 5% under the measured ones (in Carrier and Wei, arXiv:cond-mat/0403409), while its gaps are usually too narrow, and its spin splittings have had only one test against measurement (Sakano et al., arXiv:1205.3005)."}, "notes": ["The bands, and so the gap, were made self-consistent with spin–orbit coupling, with no atom moved.", "The crystal has an inversion, which with time reversal keeps every level twofold, so no band's spins are split.", "Coordinates of k are in the reciprocal axes of the conventional cell.", "The remaining notes are on the crystal's structure and ground state.", "The gap of a halide in r²SCAN is typically 25 to 35% too narrow, by our tests."], "structure": {"cell": {"a": 6.809, "b": 7.113, "c": 11.898, "beta": 124.35}, "sites": [["Li", "2a", 0, 0, 0], ["Sc", "2d", 0.5, 0, 0.5], ["Ga", "4e", 0.2239, 0.0735, 0.738], ["Cl", "4e", 0.1609, 0.1935, 0.4606], ["Cl", "4e", 0.2632, 0.7092, 0.4556], ["Cl", "4e", 0.3414, 0.0187, 0.2532]], "relaxed_in": "r²SCAN", "starting_structure": "a calculated one from the Alexandria database"}, "values": {"r²SCAN_gap_without_the_coupling_eV": 3.18, "r²SCAN_gap_with_the_coupling_eV": 3.18, "valence_top_at": "near k = (0, 0.38, 0)", "conduction_bottom_at": "zone-boundary point k = (0.5, 0, 0)", "valence_spin_splitting_meV": 0, "valence_spin_splitting_coefficient_α_eV_Å": 0, "conduction_spin_splitting_meV": 0, "conduction_spin_splitting_coefficient_α_eV_Å": 0}, "ground_state": {"method": "r²SCAN", "program": "dft", "energy_above_hull_meV_per_atom": 87, "magnetic_order": "none"}, "notes_on_the_results": {"notes": ["Without the coupling, neither edge is a threefold level that lies clear of the other bands, so no split-off energy is given."]}, "run_times": {"this_property": ["r²SCAN+SOC single point with band energies (20 atoms, 24 k-points, with a search for the band edges over many further k-points): 25 s on 16 vCPUs (Intel Xeon)."]}}